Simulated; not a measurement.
{"formula": "Ni6InSi", "space_group": "P4/mmm", "property": "magnetic moments under pressure", "method": {"name": "r²SCAN, from cells of slightly less and more volume with the shape and atoms relaxed, at 0 K", "program": "dft", "known_error": "In our tests of r²SCAN on three strongly magnetic metals, the net moment's fall with pressure was within 12% of the measured one in two of them, but three times too small in YFe₂, and in 29 crystals whose d ln m/d ln V was 1 or more, another meta-GGA found no magnetic order in half, and typically differed by a factor of two in the rest."}, "caution": "The crystal's structure or ground state is in some doubt; see the notes after the results.", "values": {"log_moment_slope_with_log_volume": 1.59, "hydrostatic_bulk_modulus_GPa": 198}, "structure": {"cell": {"a": 3.603, "c": 7.099}, "sites": [["Ni", "1a", 0, 0, 0], ["Ni", "1b", 0, 0, 0.5], ["Ni", "4i", 0, 0.5, 0.2736], ["In", "1c", 0.5, 0.5, 0], ["Si", "1d", 0.5, 0.5, 0.5]], "relaxed_in": "r²SCAN", "starting_structure": "a calculated one, made by putting other elements into a structure from the Materials Project or the Crystallography Open Database and relaxing it with the learned potential PET-OMat"}, "ground_state": {"method": "r²SCAN", "program": "dft", "energy_above_hull_meV_per_atom": 39, "magnetic_order": "antiferromagnetic", "kind_of_order_is_decided_in_this_method": false}, "notes_on_the_results": {"notes": ["With 2% less and more volume (steps of 0.02 in ln V), and the shape and atoms relaxed, in the same magnetic order, the pressure changes by +4.16 and −3.77 GPa, which is a bulk modulus of 198 GPa. Each 1% of volume changes a by 0.33% and c by 0.34%.", "The integral of the spin density's size, which is 0.21 μB per atom, changes by −3.18% when squeezed and by +3.19% when stretched, so d ln m/d ln V is 1.59.", "The remaining notes are on the crystal's structure and ground state.", "The magnetic order is undecided, since the lowest states are too close to rank with confidence. DFT often gives a metal weak moments that the real one lacks, so this one's may not be real."]}, "run_times": {"this_property": ["r²SCAN relaxation in a fixed cell, 7 runs (16 atoms, 484 k-points, spin-polarised): from 25 s (1 step) to 48 s (3 steps) on 16 vCPUs, summing to 4.3 min."]}}